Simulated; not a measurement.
{"formula": "C49H26", "space_group": "P1", "property": "spin–orbit splittings at the band edges", "method": {"name": "r²SCAN with spin–orbit coupling", "program": "dft", "known_error": "In our tests on 11 semiconductors with no atom heavier than tellurium, r²SCAN's split-off energies were typically 5% under the measured ones (in Carrier and Wei, arXiv:cond-mat/0403409), while its gaps are usually too narrow, and its spin splittings have had only one test against measurement (Sakano et al., arXiv:1205.3005)."}, "notes": ["The bands, and so the gap, were made self-consistent with spin–orbit coupling, with no atom moved.", "Coordinates of k are in the reciprocal axes of the conventional cell."], "caution": "The crystal's structure or ground state is in some doubt; see the notes after the results.", "structure": {"cell": {"a": 7.303, "b": 10.319, "c": 11.533, "alpha": 116.36, "beta": 104.88, "gamma": 91.97}, "sites": [["C", "1a", 0, 0, 0], ["C", "1a", 0.0027, 0.0715, 0.1383], ["C", "1a", 0.0311, 0.0854, 0.9384], ["C", "1a", 0.0396, 0.2252, 0.2094], ["C", "1a", 0.0671, 0.2376, 0.0109], ["C", "1a", 0.0723, 0.3074, 0.1466], ["C", "1a", 0.2833, 0.2232, 0.7092], ["C", "1a", 0.2832, 0.1471, 0.5749], ["C", "1a", 0.3237, 0.2231, 0.5085], ["C", "1a", 0.3227, 0.3755, 0.7767], ["C", "1a", 0.3542, 0.7433, 0.2554], ["C", "1a", 0.3647, 0.4547, 0.712], ["C", "1a", 0.3673, 0.3766, 0.5751], ["C", "1a", 0.405, 0.6096, 0.7833], ["C", "1a", 0.4229, 0.4551, 0.5124], ["C", "1a", 0.4382, 0.7424, 0.8484], ["C", "1a", 0.4527, 0.6086, 0.2046], ["C", "1a", 0.4512, 0.9517, 0.0613], ["C", "1a", 0.4729, 0.8961, 0.9317], ["C", "1a", 0.4871, 0.5305, 0.4705], ["C", "1a", 0.4823, 0.1016, 0.1464], ["C", "1a", 0.5222, 0.8723, 0.3455], ["C", "1a", 0.5295, 0.9959, 0.8878], ["C", "1a", 0.5321, 0.1989, 0.102], ["C", "1a", 0.5603, 0.9382, 0.7595], ["C", "1a", 0.5568, 0.147, 0.9744], ["C", "1a", 0.5692, 0.6354, 0.4455], ["C", "1a", 0.5882, 0.8736, 0.6497], ["C", "1a", 0.6131, 0.7848, 0.5244], ["C", "1a", 0.6245, 0.6389, 0.3278], ["C", "1a", 0.6719, 0.8109, 0.4182], ["C", "1a", 0.8001, 0.3131, 0.7467], ["C", "1a", 0.811, 0.5831, 0.2968], ["C", "1a", 0.7986, 0.2547, 0.6124], ["C", "1a", 0.8505, 0.5269, 0.9689], ["C", "1a", 0.8564, 0.5905, 0.0877], ["C", "1a", 0.8501, 0.4646, 0.8327], ["C", "1a", 0.8616, 0.6644, 0.2232], ["C", "1a", 0.85, 0.3456, 0.562], ["C", "1a", 0.8871, 0.8655, 0.4441], ["C", "1a", 0.9015, 0.8137, 0.3007], ["C", "1a", 0.8983, 0.5583, 0.7804], ["C", "1a", 0.8993, 0.4961, 0.6457], ["C", "1a", 0.94, 0.9094, 0.2514], ["C", "1a", 0.9391, 0.7125, 0.8612], ["C", "1a", 0.9714, 0.6376, 0.4286], ["C", "1a", 0.9697, 0.9873, 0.2017], ["C", "1a", 0.9673, 0.8452, 0.926], ["C", "1a", 1.0099, 0.7827, 0.5051], ["H", "1a", 0.0502, 0.5623, 0.4548], ["H", "1a", 0.0438, 0.279, 0.3151], ["H", "1a", 0.0266, 0.0298, 0.8327], ["H", "1a", 0.1211, 0.8393, 0.6024], ["H", "1a", 0.0914, 0.3021, 0.9617], ["H", "1a", 0.102, 0.4261, 0.2038], ["H", "1a", 0.2529, 0.1639, 0.7615], ["H", "1a", 0.2534, 0.0282, 0.5221], ["H", "1a", 0.2682, 0.7336, 0.3169], ["H", "1a", 0.2565, 0.7558, 0.1732], ["H", "1a", 0.3238, 0.1638, 0.404], ["H", "1a", 0.3216, 0.436, 0.881], ["H", "1a", 0.3575, 0.5054, 0.1675], ["H", "1a", 0.4063, 0.8743, 0.0924], ["H", "1a", 0.4649, 0.1433, 0.2465], ["H", "1a", 0.4796, 0.9685, 0.4172], ["H", "1a", 0.5044, 0.6022, 0.1215], ["H", "1a", 0.5495, 0.3158, 0.1671], ["H", "1a", 0.5832, 0.9054, 0.2836], ["H", "1a", 0.5993, 0.2233, 0.9411], ["H", "1a", 0.7591, 0.2419, 0.7854], ["H", "1a", 0.7538, 0.1379, 0.5465], ["H", "1a", 0.7894, 0.4648, 0.2335], ["H", "1a", 0.8476, 0.2991, 0.4567], ["H", "1a", 0.9282, 0.984, 0.505], ["H", "1a", 0.9348, 0.5692, 0.6076]], "relaxed_in": "r²SCAN+rVV10", "starting_structure": "a measured one from the Crystallography Open Database"}, "values": {"r²SCAN_gap_without_the_coupling_eV": 1.47, "r²SCAN_gap_with_the_coupling_eV": 1.47, "valence_top_at": "near k = (0.19, 0.15, −0.42)", "conduction_bottom_at": "Γ", "valence_spin_splitting_meV": 0, "conduction_spin_splitting_meV": 0, "conduction_spin_splitting_coefficient_α_eV_Å": "under 0.05"}, "ground_state": {"method": "r²SCAN+rVV10", "program": "dft", "energy_above_hull_meV_per_atom": 345, "magnetic_order": "none"}, "notes_on_the_results": {"notes": ["Without the coupling, neither edge is a threefold level that lies clear of the other bands, so no split-off energy is given.", "Spins at the valence edge: the band's two branches lie within 1 meV of each other. The edge is a valley away from the k-points at which time reversal makes them meet, so it has no linear coefficient.", "Spins at the conduction edge: the band's two branches lie within 1 meV of each other. Near Γ they have no splitting that is linear in k, or one with a coefficient under 0.05 eV Å.", "The remaining notes are on the crystal's structure and ground state.", "Its volume ends 5% smaller than in the measured structure from which it began. The calculation leaves out thermal and zero-point expansion.", "In our tests on crystals of molecules, so narrow a gap in r²SCAN+rVV10 was typically 25 to 40% narrower than HSE06's, which may itself be too narrow."]}, "run_times": {"this_property": ["r²SCAN single point, 2 runs (75 atoms): 21 s (16 k-points) and 92 s (72 k-points) on 16 vCPUs (Intel Xeon).", "r²SCAN single point with band energies, 3 runs (75 atoms, 16 k-points): from 35 s (bands at 15 k-points) to 2.1 min (bands at 52 k-points) on 16 vCPUs (Intel Xeon), summing to 3.9 min.", "r²SCAN+SOC single point with band energies (75 atoms, 16 k-points, with a search for the band edges over many further k-points): 7.6 min on 16 vCPUs (Intel Xeon).", "Together these used 3.6 vCPU-hours."]}}